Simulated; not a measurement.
{"formula": "HoIr", "space_group": "Pm-3m", "property": "a structure, formation energy and energy above competing phases from up to four learned potentials", "method": {"name": "a look by learned potentials, starting from the crystal as relaxed in r²SCAN", "program": "UPET 0.3.1; MACE 0.3.16; ASE 3.30", "run_in": "the learned potential PET-OMat", "as_run": ["Learned potentials relaxed the crystal again, with its symmetry kept, so the structure and all values here come from their relaxations and not from DFT's. They give no moments and no gap. This is PET-OMat's structure."], "in_general": "Up to four learned potentials, and not DFT, relax the crystal, its elements and its likeliest competing phases: PET-MAD 1.6 and PET-OMATPES, which learned r²SCAN, and PET-OMat and MACE-MPA-0, which learned PBE. The first that suits it gives the values. None has dispersion or tells magnetic orders apart. For nine in ten dense, nonmagnetic crystals, volume was within 1% of r²SCAN's, and energy above competing phases within 25 meV per atom. ASE relaxes each structure, and our own scripts compare their energies. A gas is taken as a solid, with a fixed correction to r²SCAN's gas in the potentials that learned that functional.", "caveats": ["PET-OMat learned PBE, so this tool's usual accuracy against r²SCAN doesn't hold here. In our tests its volumes were typically 2% larger than r²SCAN's, and its formation energies up to 0.3 eV per atom higher, though most of that cancelled in the energy above competing phases.", "Our PAW files hold the 4f electrons of Ho in the core, as those of a trivalent ion, so its 4f moments and levels are left out unless a method treats that shell by name."]}, "notes": ["potential | learned from | space group | volume (Å³ per atom) | formation energy (eV per atom) | height above the lowest mixture (meV per atom)", "PET-MAD is left out, since it didn't learn Ho soundly. PET-OMATPES is left out, since it learned Ho with 4f in the valence, where our DFT holds it in the core.", "PET-OMat learned PBE, so this tool's usual accuracy against r²SCAN doesn't hold here. In our tests its volumes were typically 2% larger than r²SCAN's, and its formation energies up to 0.3 eV per atom higher, though most of that cancelled in the energy above competing phases.", "Fixed settings of the potentials' relaxations of a crystal and its competing phases, unless a run says otherwise: BFGS moves the atoms and the cell together, in steps of up to 0.15 Å, until the forces are under 0.003 eV/Å or ten energies in a row lie within 0.04 meV per atom. It stops after 300 steps, or fewer in a cell of over 20 atoms, and has then settled only if its energy moved by under 2 meV per atom in the last fifth of those steps."], "structure": {"cell": {"a": 3.387}, "sites": [["Ho", "1a", 0, 0, 0], ["Ir", "1b", 0.5, 0.5, 0.5]], "relaxed_in": "r²SCAN", "starting_structure": "a measured one from the Crystallography Open Database"}, "values": {"volume_in_a_learned_potential_at_its_own_relaxed_structure_in_Å³_per_atom": 19.82, "formation_energy_in_a_learned_potential_at_its_own_relaxed_structures_in_eV_per_atom": -0.856, "energy_above_competing_phases_in_a_learned_potential_at_its_own_relaxed_structures_in_meV_per_atom": -13}, "notes_on_the_results": {"notes": ["Learned potentials relaxed the crystal again, with its symmetry kept, so the structure and all values here come from their relaxations and not from DFT's. They give no moments and no gap. This is PET-OMat's structure.", "Relaxed HoIr: space group Pm-3m, 2 atoms in the primitive cell, 19.82 Å³ per atom, 14.96 g/cm³", "{\"group\": \"Pm-3m\", \"cell\": {\"a\": 3.41}, \"sites\": [[\"Ho\", \"1a\", 0, 0, 0], [\"Ir\", \"1b\", 0.5, 0.5, 0.5]]}", "Neighbours: Ho has 8 Ir at 2.95 Å and 6 Ho at 3.41 Å. Ir has 8 Ho at 2.95 Å and 6 Ir at 3.41 Å.", "PET-OMat | PBE | Pm-3m | 19.82 | −0.856 | −13", "MACE-MPA-0 | PBE | Pm-3m | 19.88 | −0.852 | −18", "Each potential's energies are on its own scale. It relaxed the elements too, and the listed phases that were likeliest to compete: 5 compounds of other formulas. In PET-OMat the energy above these competing phases is −13 meV per atom, which is the height above the mixture.", "In each potential, the lowest mixture is 70% Ho₄Ir₃ (from Alexandria, space group R-3m) and 30% HoIr₂ (from the Materials Project, space group Fd-3m), by atoms.", "Relaxing the crystal took 2 steps in PET-OMat and 2 steps in MACE-MPA-0."]}, "run_times": {"this_calculation": ["The learned potentials MACE-MPA-0 and PET-OMat, relaxation in each, 9 runs: from 9 s (4 atoms) to 36 s (36 atoms) on 4 vCPUs (AMD EPYC), summing to 2.5 min.", "The learned potentials MACE-MPA-0, PET-MAD, PET-OMat and PET-OMATPES, relaxation in each (1 atom): 22 s on 4 vCPUs (AMD EPYC).", "Together these used 12 vCPU-minutes."]}}